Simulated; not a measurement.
{"series": "Knocking Hf, kicked with all its shared ligands, off hydroxylated monoclinic HfO₂(-111), with 2.3 terminal OH and 2.3 bridging OH per nm², along the normal, after a modification (4 in the cell, or 3.1 per nm²)", "what_changes": "the modifier, and with it the site", "about": "These values are gathered from the members' own records, and the series may have further members that aren't given here. A pair of members is compared in the methods that have both. The methods disagree on it if two put it in opposite orders, each by more than any stated margin, and it's otherwise too close to tell if one is within that margin. Signs are counted likewise. A percentage is null where the mean size is within the margin. Agreement between methods doesn't show that they're right.", "quantities": [{"quantity": "the least kick that takes it off, in eV", "methods_and_checks": ["Molecular dynamics in r²SCAN in VASP, on few k-points, with each threshold found to within 3%. Where surfaces are compared, each has one site, chosen for its few bonds to the host, and beside a foreign atom if any is. It needn't be the easiest site. A group's atoms all get the same velocity, and the threshold for a recoil of just one of them could be quite different. A sample was searched again in other functionals. Three thresholds in r²SCAN were checked against electron-beam damage. A threshold's largest part is the energy to free an atom, which was checked by 24 elements' cohesive energies, without zero-point or spin–orbit terms. In r²SCAN those are a mean of 0.36 eV (6%) off, and the differences between elements 0.51 eV (25%), of which 94% have the right sign. The three thresholds meet the marks that were set beforehand, and those differences miss theirs, of 20%. Neither check has a surface of this sort, so it's unchecked."], "members": [{"member": "OH replaced by Cl: HfCl₂ from atom 107, with 8 bonds to Hf and O", "note": "HfCl₂O leaves. Its own record lists doubts.", "r²SCAN": 17.9}, {"member": "OH replaced by F: HfF₂ from atom 107, with 6 bonds to Hf and O", "note": "HfF₂O leaves. After a weaker kick it comes back while moving fast sideways, and might then bounce off. Its own record lists doubts.", "r²SCAN": 17.0}]}, {"quantity": "the frozen removal energy, in eV", "methods_and_checks": ["In VASP, on few k-points. The energy to take the kicked atoms far away with every atom frozen, theirs and the slab's, as single points on the r²SCAN structure. The slab and the free atoms are each neutral, and each the lowest that a few starting spins led to. The other methods start from r²SCAN's electronic states, and only rVV10 has long-range dispersion. Nothing relaxes, so it's more than a desorption energy. It can't be measured."], "members": [{"member": "OH replaced by Cl: HfCl₂ from atom 107, with 8 bonds to Hf and O", "note": "Its own record lists doubts.", "r²SCAN": 19.71, "r²SCAN+rVV10": 20.34, "PBEsol": 19.41, "RPBE": 16.65, "HSE06": 19.68}, {"member": "OH replaced by F: HfF₂ from atom 107, with 6 bonds to Hf and O", "note": "Its own record lists doubts.", "r²SCAN": 17.84, "r²SCAN+rVV10": 18.27, "PBEsol": 17.17, "RPBE": 15.06, "HSE06": 17.98}], "agreement": {"margin": 0.1, "all methods": {"on_each_member's_sign": {"agree": 2, "disagree": 0}, "on_each_pair's_order": {"agree": 1, "disagree": 0}}, "r²SCAN+rVV10 against r²SCAN": {"on_each_member's_sign": {"agree": 2, "disagree": 0}, "on_each_pair's_order": {"agree": 1, "disagree": 0}, "mean_difference": 0.53, "mean_absolute_difference_as_percent_of_the_mean_size": 2.8, "mean_absolute_difference_in_changes_between_members_as_percent_of_their_mean_size": 10.7}, "PBEsol against r²SCAN": {"on_each_member's_sign": {"agree": 2, "disagree": 0}, "on_each_pair's_order": {"agree": 1, "disagree": 0}, "mean_difference": -0.485, "mean_absolute_difference_as_percent_of_the_mean_size": 2.6, "mean_absolute_difference_in_changes_between_members_as_percent_of_their_mean_size": 19.8}, "RPBE against r²SCAN": {"on_each_member's_sign": {"agree": 2, "disagree": 0}, "on_each_pair's_order": {"agree": 1, "disagree": 0}, "mean_difference": -2.92, "mean_absolute_difference_as_percent_of_the_mean_size": 15.6, "mean_absolute_difference_in_changes_between_members_as_percent_of_their_mean_size": 15.0}, "HSE06 against r²SCAN": {"on_each_member's_sign": {"agree": 2, "disagree": 0}, "on_each_pair's_order": {"agree": 1, "disagree": 0}, "mean_difference": 0.055, "mean_absolute_difference_as_percent_of_the_mean_size": 0.5, "mean_absolute_difference_in_changes_between_members_as_percent_of_their_mean_size": 9.1}}}]}